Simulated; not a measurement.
{"material": "AlN with La on 16.7% of the cation sites, with the dopants confined to every second basal plane, stress-free", "wanted": "its permittivity, stiffness and piezoelectric constants", "series": ["AlN with 8 La on cation sites, in a cell of 48 formula units, stress-free: the dopants' arrangement changes", "AlN with 8 X on cation sites, in a cell of 48 formula units, with the dopants confined to every second basal plane, stress-free: the element X changes", "AlN with n La on cation sites, in a cell of 48 formula units, with the dopants confined to every second basal plane, stress-free: the number n changes"], "method": "Plane-wave PAW DFT in our DFT code, at 0 K, in a neutral periodic cell of 48 formula units, Al40La8N48, with a smooth cutoff centred at 570 eV (510 in HSE06). Structures were searched with the learned potential PET-MAD, and relaxed on the forces of r²SCAN+rVV10. The cell's a and c are relaxed, and it keeps its hexagonal shape. Values in r²SCAN, PBEsol, LDA and HSE06 are each relaxed again in that functional, on its own lattice. Gaps are between the last filled and the first empty level on four k-points that include Γ, after a search for lower electronic states. Optical permittivities and Born charges are by perturbation theory, on k-points that our DFT code refines. The ions' harmonic response, the stiffness and the Berry phases are by finite differences on the k-point (¼, ¼, ¼), and in HSE06 on those four points.", "definitions": "Permittivities are relative and at fixed strain, stiffnesses are at fixed field, and piezoelectric constants are the proper ones. All are those of one domain, with no part from moving walls, hopping defects or a change of phase. Axis 3 is c, from a cation to the anion that it bonds along c, and the tensors are averaged about it. d33f = e33/C33 and e31f = e31 − e33·C13/C33 are a clamped film's, kt² = e33²/(e33² + ε₀·ε33·C33), and the sound speed is the longitudinal one at open circuit. The effective polar frequency is that at which one vibration with all the Born charges' strength would give the ions' part of the permittivity. The shifts are means along axis 3, for a field or a strain along it, and linearity is tested only there. Coordinations are Hoppe's effective ones.", "known_errors": ["Mean errors of r²SCAN+rVV10 against measurements at room temperature, with marks that were set beforehand: undoped wurtzites' stiffness, 5% on 15 values (mark 10%); undoped wurtzites' piezoelectric constants, 17% on 6 values (mark 20%); undoped wurtzites' static permittivity, 8% on 5 values (mark 15%); AlScN's stiffness, 5% on 14 values (mark 10%) and 8% on 6 changes with doping (mark 50%); AlScN's piezoelectric constants e, 10% on 11 values (mark 20%) and 22% on 2 changes with doping (mark 50%); AlScN's piezoelectric constants d, 13% on 7 values (mark 30%); d33 in wurtzite alloys other than AlScN, 57% on 4 values (mark 30%), which misses; their gain in d33, 37% on 6 changes with doping (mark 50%); AlN alloys' coupling, 36% on 7 values (mark 30%) and 65% on 2 changes with doping (mark 50%), which misses; AlN alloys' sound speed, 6% on 5 values (mark 7%) and 20% on 3 changes with doping (mark 50%); AlN alloys' static permittivity, 19% on 8 values (mark 20%); wurtzites' optical permittivity, 12% on 11 values (mark 10%) and 37% on 5 changes with doping (mark 50%), which misses.", "For AlN and its alloys alone, the sizes were off by these amounts: static permittivity −35 to +15% (9 values); constants e −13 to +24% (14 values); constants d −22 to +28% (9 values); coupling −4 to +94% (7 values); stiffness −16 to +14% (19 values); optical permittivity −6 to −3% (3 values).", "Most alloys' measured values are films' or resonators', and laboratories differ by up to about half, so that error may not all be the method's. Strained films, GaN's piezoelectric constants and hosts other than AlN, GaN and ZnO weren't checked against measurements.", "Against denser k-meshes, in three alloys, the semilocal permittivities, stiffnesses and e33 moved by 0.2% at most, and the shears' e by under 2%.", "In 8 polar cells VASP, along our DFT code's patterns of shifts, differed on average by 12.6% in the ions' part of ε33, 1.2% in e33 and 0.3% in C33.", "In 12 nitride alloys, the standard deviation between two or three quasi-random arrangements was 0 to 8% in e33, 1 to 12% in d33f and 0 to 5% in ε33."], "phases": {"wurtzite": {"static_permittivity_33": {"r²SCAN+rVV10": 11.61, "r²SCAN": 11.65, "PBEsol": 12.46, "LDA": 12.21, "HSE06": 11.36}, "static_permittivity_11": {"r²SCAN+rVV10": 11.57, "r²SCAN": 11.57, "PBEsol": 12.28, "LDA": 12.12, "HSE06": 11.2}, "optical_permittivity_33": {"r²SCAN+rVV10": 5.12, "r²SCAN": 5.09, "PBEsol": 5.63, "LDA": 5.54, "HSE06": 4.9}, "optical_permittivity_11": {"r²SCAN+rVV10": 5.26, "r²SCAN": 5.23, "PBEsol": 5.8, "LDA": 5.73, "HSE06": 5.01}, "e33_C_per_m2": {"r²SCAN+rVV10": 1.11, "r²SCAN": 1.06, "PBEsol": 1.25, "LDA": 1.29, "HSE06": 1.13}, "e31_C_per_m2": {"r²SCAN+rVV10": -0.48, "r²SCAN": -0.46, "PBEsol": -0.52, "LDA": -0.55, "HSE06": -0.47}, "e15_C_per_m2": {"r²SCAN+rVV10": -0.57, "r²SCAN": -0.55, "PBEsol": -0.57, "LDA": -0.61, "HSE06": -0.54}, "d33_pm_per_V": {"r²SCAN+rVV10": 5.0, "r²SCAN": 4.8, "PBEsol": 6.3, "LDA": 6.2, "HSE06": 5.2}, "d31_pm_per_V": {"r²SCAN+rVV10": -2.5, "r²SCAN": -2.3, "PBEsol": -3.0, "LDA": -3.0, "HSE06": -2.5}, "d15_pm_per_V": {"r²SCAN+rVV10": -9.1, "r²SCAN": -8.4, "PBEsol": -9.7, "LDA": -10.0, "HSE06": -8.1}, "d33f_pm_per_V": {"r²SCAN+rVV10": 3.48, "r²SCAN": 3.34, "PBEsol": 4.24, "LDA": 4.19, "HSE06": 3.57}, "e31f_C_per_m2": {"r²SCAN+rVV10": -0.83, "r²SCAN": -0.79, "PBEsol": -0.94, "LDA": -0.99, "HSE06": -0.84}, "thickness_coupling_kt2_percent": {"r²SCAN+rVV10": 3.6, "r²SCAN": 3.3, "PBEsol": 4.6, "LDA": 4.8, "HSE06": 3.9}, "C33_GPa": {"r²SCAN+rVV10": 319, "r²SCAN": 317, "PBEsol": 294, "LDA": 309, "HSE06": 316}, "C11_GPa": {"r²SCAN+rVV10": 281, "r²SCAN": 280, "PBEsol": 261, "LDA": 274, "HSE06": 281}, "C12_GPa": {"r²SCAN+rVV10": 120, "r²SCAN": 118, "PBEsol": 115, "LDA": 121, "HSE06": 119}, "C13_GPa": {"r²SCAN+rVV10": 100, "r²SCAN": 99, "PBEsol": 100, "LDA": 104, "HSE06": 102}, "C44_GPa": {"r²SCAN+rVV10": 63, "r²SCAN": 65, "PBEsol": 59, "LDA": 60, "HSE06": 66}, "sound_speed_along_c_km_per_s": {"r²SCAN+rVV10": 8.92, "r²SCAN": 8.9, "PBEsol": 8.61, "LDA": 8.73, "HSE06": 8.89}, "gap_eV": {"r²SCAN+rVV10": 2.41, "r²SCAN": 2.44, "PBEsol": 1.98, "LDA": 2.0, "HSE06": 3.24}, "lattice_constants_A": {"r²SCAN+rVV10": [3.242, 5.227], "r²SCAN": [3.248, 5.235], "PBEsol": [3.247, 5.22], "LDA": [3.221, 5.182], "HSE06": [3.246, 5.216]}, "what_explains_them_in_r²SCAN+rVV10": {"c_over_a": 1.612, "mean_u": 0.3805, "least_and_most_buckling_of_a_column_A": [0.17, 0.8], "volume_per_cation_site_A3": 23.79, "density_g_per_cm3": 4.163, "by_element": {"Al": {"coordination": 3.9, "bond_A": 1.919, "bader_charge_e": 2.48, "born_charge_11_33_e": [2.62, 2.71], "shift_against_N_pm_per_MV_per_cm": 0.26, "shift_against_N_pm_per_percent_of_strain": 0.72}, "La": {"coordination": 4.0, "bond_A": 2.307, "bader_charge_e": 1.77, "born_charge_11_33_e": [3.89, 3.7], "shift_against_N_pm_per_MV_per_cm": 0.39, "shift_against_N_pm_per_percent_of_strain": 1.59}, "N": {"coordination": 3.5, "bond_A": 1.927, "bader_charge_e": -2.36, "born_charge_11_33_e": [-2.83, -2.87]}}, "largest_shear_stress_that_the_held_shape_leaves_GPa": 0.6, "effective_polar_frequency_11_33_per_cm": [517, 517], "ions'_part_of_the_permittivity_33": {"linear": 6.49, "between fields of ±1 MV/cm": 6.49}, "with_the_ions_clamped": {"e33_C_per_m2": -0.62, "C33_GPa": 409}, "ions'_part_of_e33_C_per_m2": {"linear": 1.73, "between strains of ±0.5%": 1.73}}}}, "changes": {"from": "AlN with La on 16.7% of the cation sites, stress-free", "the wurtzite phase's static permittivity along c": {"r²SCAN+rVV10": -1.5, "r²SCAN": -1.55, "PBEsol": -1.55, "LDA": -1.48, "HSE06": -1.54, "methods_agree_on_the_sign": "yes"}, "the wurtzite phase's e33, in C/m²": {"r²SCAN+rVV10": -0.06, "r²SCAN": -0.05, "PBEsol": -0.07, "LDA": -0.09, "HSE06": -0.06, "methods_agree_on_the_sign": "yes"}, "the wurtzite phase's d33 with its plane clamped, in pm/V": {"r²SCAN+rVV10": -0.3, "r²SCAN": -0.28, "PBEsol": -0.41, "LDA": -0.41, "HSE06": -0.31, "methods_agree_on_the_sign": "yes"}, "the wurtzite phase's thickness coupling kt², in %": {"r²SCAN+rVV10": -0.1, "r²SCAN": 0.0, "PBEsol": -0.1, "LDA": -0.2, "HSE06": 0.0, "methods_agree_on_the_sign": "too close to tell"}, "the wurtzite phase's C33, in GPa": {"r²SCAN+rVV10": 9, "r²SCAN": 10, "PBEsol": 10, "LDA": 10, "HSE06": 10, "methods_agree_on_the_sign": "yes"}}, "r²SCAN+rVV10_structure_of_the_wurtzite_phase": {"cell_A": [[9.726, 0.0, 0.0], [0.0, 11.23, 0.0], [0.0, 0.0, 10.454]], "fractional_positions": {"Al": "0.0039 0.0191 0.9939; 0.1573 0.2581 0.9970; 0.9951 0.1668 0.2454; 0.1541 0.4136 0.2395; 0.9922 0.0117 0.5010; 0.1455 0.2569 0.4933; 0.9992 0.1724 0.7455; 0.1605 0.4176 0.7586; 0.9895 0.4888 0.9974; 0.9917 0.6590 0.2669; 0.1604 0.9235 0.2580; 0.9817 0.4879 0.4963; 0.9910 0.6565 0.7447; 0.1627 0.9257 0.7592; 0.3303 0.1799 0.2642; 0.5099 0.4159 0.2542; 0.5101 0.2579 0.4961; 0.3259 0.1787 0.7443; 0.5003 0.4223 0.7526; 0.3311 0.4983 0.9985; 0.5036 0.7319 0.9954; 0.3438 0.6670 0.2464; 0.5136 0.9092 0.2661; 0.5165 0.7414 0.4999; 0.3365 0.6644 0.7660; 0.5095 0.9049 0.7454; 0.8390 0.2570 0.9911; 0.6682 0.1642 0.2710; 0.8295 0.4146 0.2468; 0.6787 0.9934 0.5019; 0.8317 0.2510 0.4965; 0.6735 0.1704 0.7280; 0.8314 0.4142 0.7465; 0.6655 0.4987 0.9940; 0.6672 0.6634 0.2622; 0.8383 0.9157 0.2727; 0.6769 0.4955 0.4993; 0.8279 0.7439 0.4991; 0.6608 0.6593 0.7402; 0.8442 0.9190 0.7322", "La": "0.1466 0.7466 0.9999; 0.1682 0.7511 0.5005; 0.3493 0.0045 0.9982; 0.5078 0.2553 0.0012; 0.3452 0.0134 0.4979; 0.3282 0.4828 0.4955; 0.6889 0.0065 0.9991; 0.8171 0.7503 0.0003", "N": "0.9944 0.0014 0.1832; 0.1637 0.2469 0.1832; 0.9887 0.1683 0.4317; 0.1230 0.4062 0.4167; 0.0075 0.0093 0.6817; 0.1600 0.2568 0.6803; 0.9988 0.1794 0.9355; 0.1593 0.4198 0.9461; 0.9918 0.5012 0.1822; 0.1638 0.7487 0.2337; 0.9733 0.6453 0.4441; 0.1399 0.9406 0.4298; 0.9980 0.4935 0.6825; 0.1640 0.7517 0.7348; 0.9781 0.6310 0.9166; 0.1524 0.9418 0.9341; 0.3408 0.0033 0.2374; 0.5047 0.2465 0.2251; 0.3263 0.2161 0.4405; 0.5352 0.4094 0.4306; 0.3405 0.0009 0.7270; 0.4983 0.2555 0.6854; 0.3058 0.1928 0.9172; 0.4984 0.4384 0.9326; 0.3331 0.4940 0.1929; 0.5104 0.7498 0.1824; 0.3697 0.6726 0.4193; 0.5362 0.8967 0.4432; 0.3271 0.5006 0.7206; 0.4951 0.7417 0.6822; 0.3460 0.6560 0.9468; 0.5251 0.8791 0.9195; 0.6742 0.0001 0.2285; 0.8270 0.2479 0.1843; 0.6679 0.1611 0.4546; 0.8265 0.4088 0.4325; 0.6699 0.9986 0.6870; 0.8390 0.2537 0.6781; 0.6973 0.1840 0.9020; 0.8271 0.4143 0.9360; 0.6682 0.5014 0.1836; 0.8328 0.7512 0.2292; 0.6715 0.6564 0.4454; 0.8422 0.9138 0.4555; 0.6676 0.4952 0.6842; 0.8299 0.7476 0.6874; 0.6444 0.6449 0.9183; 0.8744 0.9287 0.9071"}}, "run_times": ["one phase's search with PET-MAD, and its r²SCAN+rVV10 relaxations in our DFT code, 2 runs (96 atoms): 172 to 243 s each on 8 vCPUs (Intel Xeon).", "r²SCAN+rVV10 relaxations and responses to fields and strains, for 1 phase, in our DFT code (96 atoms): 1,336 s on 16 vCPUs (AMD EPYC 9755).", "the phases relaxed again in r²SCAN, in our DFT code, with steps from PET-MAD (96 atoms): 163 s on 8 vCPUs (AMD EPYC 9755).", "r²SCAN relaxations and responses to fields and strains, for 1 phase, in our DFT code (96 atoms): 655 s on 16 vCPUs (Intel Xeon 6975P-C).", "the phases relaxed again in PBEsol, in our DFT code, with steps from PET-MAD (96 atoms): 63 s on 8 vCPUs (Intel Xeon).", "PBEsol relaxations and responses to fields and strains, for 1 phase, in our DFT code (96 atoms): 1,440 s on 16 vCPUs (Intel Xeon).", "the phases relaxed again in LDA, in our DFT code, with steps from PET-MAD (96 atoms): 104 s on 8 vCPUs (Intel Xeon).", "LDA relaxations and responses to fields and strains, for 1 phase, in our DFT code (96 atoms): 577 s on 16 vCPUs (Intel Xeon).", "HSE06 relaxations and responses to fields and strains, for 1 phase, in our DFT code (96 atoms): 11,618 s on 16 vCPUs (Intel Xeon)."]}